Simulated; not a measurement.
{"material": "Re2SbO6", "space_group": "C2/c (15)", "method": "Plane-wave PAW DFT in our DFT code, on a perfect, fully ordered crystal, which may really be disordered, or stable only at another pressure or temperature. The main method, r²SCAN, relaxed it at 0 K within its space group, and searched its primitive cell for a lower electronic or magnetic state. Its Fermi surface is in r²SCAN, PBEsol, LAK (the meta-GGA of Lebeda, Aschebrock and Kümmel), HSE06 and r²SCAN with spin–orbit coupling, all from that structure and any moments, with no further search. Spin–orbit coupling is left out unless it's named. The interpolated bands were cut into sheets at a row of energies, for a thermal mean at 295 K, and Chambers's formula was summed over the electrons' semiclassical orbits on them, without magnetic breakdown. Except in any section on phonons, the scattering isn't calculated. Every state is assumed to have either the same mean free path λ or the same relaxation time, whose size then cancels from the weak-field Hall coefficient. In r²SCAN with spin–orbit coupling the sheets are the program's coarser ones, since the run with the usual ones failed. The Hall tensors for assumed scattering in r²SCAN, PBEsol, LAK, HSE06 and r²SCAN with spin–orbit coupling, at 295 and 0 K, and any bands' parts of them, come instead from further runs, in which our own code summed the weak-field limit of Chambers's formula over the sheets' triangles, with no orbits. Those sheets were cut at the usual accuracy.", "definitions": "The Hall tensor R is that of E = (R B) × J, and is negative for electrons. Its mean is a third of its trace. The Hall density is 1/|eR|, from that mean, and counts the carriers only for a single round pocket. ρλ is the resistivity times an equal path, and its mean is that of the mean conductivity. The Hall mobility is the size of the mean R over the mean resistivity, so in an anisotropic metal it mixes directions. It's left out where the anisotropy is extreme, or puts it above the mobility for every choice of axes. The ballistic conductance is per area of the named plane. x lies along a, y in the plane of a and b, and z at right angles to both.", "tests": "Our tests, as shares of a Hall tensor's largest component (or of 0.5e-10 m³/C, if that is more), for assumed scattering: in the main method, finer meshes and sheets moved about 4,000 metals' tensors at 0 K by a median 0.3%, about one in 100 by over 10%, and the worst by 56%. Our own sum over the triangles stands in for the orbits where the usual sheets failed, where ρλ differs over tenfold between directions, or where the tensors at 0 and 295 K lie very far apart. In PBEsol, VASP with BoltzTraP2 repeated 131 cells of up to 8 atoms within a median 2.5% for equal paths and 5% for equal times, though a tenth were over about 20% off, and the worst 73%. The finer settings moved the mean transverse magnetoresistance at 100 T nm by a median 0.3% of itself and up to 20%, where it's over 0.001%. HSE06's k-mesh is twice as coarse as the others', and neither it nor the phonons' meshes were tested.", "lab_check": "Our Hall coefficients missed their lab check, which was fixed beforehand for equal paths. In 15 nonmagnetic compounds at room temperature, two of them silicides and none an aluminide, the main method's differed from the measured ones by a median 59%, with one sign wrong, and 5 of 14 elements' signs were wrong too. For equal times the compounds' differed by 57%, with no sign wrong. With the phonons' own scattering they differed by 39%, with no sign wrong, in the 14 that gave a value. Most of the measurements are of films or were read off figures, and three doubtful ones were left out. Other studies of three of our worst misses, which we looked for only afterwards, differ from those used by up to tenfold and lie nearer to ours, so these figures may overstate our errors up to twofold.", "doubts": ["Some of these results are doubtful; see the notes after them."], "with_the_phonons'_scattering": "Its phonons weren't calculated, so its stability is unchecked too.", "Hall_coefficient_at_295_K_for_assumed_scattering_1e-10_m3_C": {"r²SCAN": {"equal_mean_free_paths": {"xx": -7.55, "xz": 0.028, "yy": -8.21, "zx": 2.15, "zz": -4.96, "mean": -6.91}, "equal_relaxation_times": {"xx": -8.51, "xz": -0.101, "yy": -4.41, "zx": 2.54, "zz": -4.0, "mean": -5.64}}, "PBEsol": {"equal_mean_free_paths": {"xx": -7.77, "xz": 0.052, "yy": -6.88, "zx": 2.1, "zz": -5.43, "mean": -6.69}, "equal_relaxation_times": {"xx": -8.54, "xz": -0.038, "yy": -4.21, "zx": 2.86, "zz": -4.83, "mean": -5.86}}, "LAK": {"equal_mean_free_paths": {"xx": -7.42, "xz": -0.054, "yy": -8.95, "zx": 1.84, "zz": -3.38, "mean": -6.58}, "equal_relaxation_times": {"xx": -8.56, "xz": -0.159, "yy": -4.54, "zx": 2.29, "zz": -3.06, "mean": -5.38}}, "HSE06": {"equal_mean_free_paths": {"xx": -7.24, "xz": -0.245, "yy": -9.42, "zx": 1.52, "zz": 1.29, "mean": -5.12}, "equal_relaxation_times": {"xx": -8.88, "xz": -0.26, "yy": -4.13, "zx": 2.09, "zz": -1.16, "mean": -4.72}}, "r²SCAN with spin–orbit coupling": {"equal_mean_free_paths": {"xx": -8.49, "xz": -0.079, "yy": -1.65, "zx": 1.78, "zz": -3.74, "mean": -4.63}, "equal_relaxation_times": {"xx": -9.42, "xz": -0.215, "yy": -1.67, "zx": 2.23, "zz": -2.85, "mean": -4.64}}}, "its_mean_for_equal_paths": {"sign": "All 5 methods with a value have it negative, though they share that assumption.", "range_across_methods_1e-10_m3_C": 2.28, "as_percent_of_their_mean_size": 38.0}, "from_that_mean": {"r²SCAN": {"sign": "as of electrons", "Hall_density_1e22_per_cm3": 0.904, "Hall_density_per_atom": 0.109}, "PBEsol": {"sign": "as of electrons", "Hall_density_1e22_per_cm3": 0.933, "Hall_density_per_atom": 0.113, "Hall_mobility_for_each_nm_of_path_cm2_V_s": 2.3}, "LAK": {"sign": "as of electrons", "Hall_density_1e22_per_cm3": 0.948, "Hall_density_per_atom": 0.115}, "HSE06": {"sign": "as of electrons", "Hall_density_1e22_per_cm3": 1.22, "Hall_density_per_atom": 0.147}, "r²SCAN with spin–orbit coupling": {"sign": "as of electrons", "Hall_density_1e22_per_cm3": 1.35, "Hall_density_per_atom": 0.163, "Hall_mobility_for_each_nm_of_path_cm2_V_s": 1.49}}, "by_band_in_r²SCAN_for_equal_paths": {"about": "The bands near the Fermi level, upwards in energy, but for those with next to no part. Two that a screw axis sticks together on a face of the zone count as one.", "bands": [{"percent_of_the_conductivity": 41.5, "part_of_the_mean_Hall_coefficient_1e-10_m3_C": 2.73}, {"percent_of_the_conductivity": 58.5, "part_of_the_mean_Hall_coefficient_1e-10_m3_C": -9.63}]}, "magnetoresistance": {"about": "The rise of the resistivity in a field, in % and to no finer than 0.001, for equal paths. It depends only on the field times the path. A mean is over fields and currents along x, y and z. These values have no lab check.", "transverse_mean": {"r²SCAN": {"100 T nm": 1.4, "1000 T nm": 43.0}, "PBEsol": {"100 T nm": 1.5, "1000 T nm": 44.0}, "LAK": {"100 T nm": 1.3, "1000 T nm": 42.0}, "HSE06": {"100 T nm": 1.2, "1000 T nm": 39.0}, "r²SCAN with spin–orbit coupling": {"100 T nm": 1.1, "1000 T nm": 43.0}}, "longitudinal_mean": {"r²SCAN": {"100 T nm": 0.59, "1000 T nm": 12.0}, "PBEsol": {"100 T nm": 0.65, "1000 T nm": 13.0}, "LAK": {"100 T nm": 0.57, "1000 T nm": 12.0}, "HSE06": {"100 T nm": 0.54, "1000 T nm": 11.0}, "r²SCAN with spin–orbit coupling": {"100 T nm": 0.46, "1000 T nm": 12.0}}, "in_r²SCAN_at_100_T_nm": {"field along x": {"current along x": 1.6, "current along y": 1.6, "current along z": 3.2}, "field along y": {"current along x": 1.1, "current along y": 0.082, "current along z": 0.75}, "field along z": {"current along x": 1.4, "current along y": 0.28, "current along z": 0.11}}}, "Fermi_surface": {"r²SCAN": {"rho_lambda_1e-16_ohm_m2": {"xx": 371.0, "xz": 15.1, "yy": 18.2, "zx": 15.1, "zz": 23.2, "mean": 29.4}, "mean_speed_1e5_m_s": 3.69, "ballistic_conductance_1e15_S_m2": {"(001)": 0.302, "(100)": 0.0629, "(010)": 0.347, "(110)": 0.332, "(101)": 0.283, "(011)": 0.321, "(111)": 0.311}}, "PBEsol": {"rho_lambda_1e-16_ohm_m2": {"xx": 315.0, "xz": 13.6, "yy": 18.2, "zx": 13.6, "zz": 22.9, "mean": 29.1}, "mean_speed_1e5_m_s": 3.65, "ballistic_conductance_1e15_S_m2": {"(001)": 0.306, "(100)": 0.0687, "(010)": 0.349, "(110)": 0.334, "(101)": 0.287, "(011)": 0.323, "(111)": 0.313}}, "LAK": {"rho_lambda_1e-16_ohm_m2": {"xx": 410.0, "xz": 16.1, "yy": 18.3, "zx": 16.1, "zz": 23.3, "mean": 29.6}, "mean_speed_1e5_m_s": 3.63, "ballistic_conductance_1e15_S_m2": {"(001)": 0.299, "(100)": 0.0597, "(010)": 0.346, "(110)": 0.331, "(101)": 0.281, "(011)": 0.319, "(111)": 0.309}}, "HSE06": {"rho_lambda_1e-16_ohm_m2": {"xx": 507.0, "xz": 18.7, "yy": 18.5, "zx": 18.7, "zz": 23.2, "mean": 29.9}, "mean_speed_1e5_m_s": 4.51, "ballistic_conductance_1e15_S_m2": {"(001)": 0.3, "(100)": 0.0537, "(010)": 0.341, "(110)": 0.326, "(101)": 0.281, "(011)": 0.316, "(111)": 0.307}}, "r²SCAN with spin–orbit coupling": {"rho_lambda_1e-16_ohm_m2": {"xx": 373.0, "xz": 15.8, "yy": 18.7, "zx": 15.8, "zz": 25.4, "mean": 31.0}, "mean_speed_1e5_m_s": 3.23, "ballistic_conductance_1e15_S_m2": {"(001)": 0.28, "(100)": 0.0611, "(010)": 0.335, "(110)": 0.32, "(101)": 0.262, "(011)": 0.303, "(111)": 0.294}}}, "at_0_K": {"Hall_coefficient_1e-10_m3_C": {"r²SCAN": {"equal_mean_free_paths": {"xx": -7.46, "xz": 0.432, "yy": -9.01, "zx": 4.27, "zz": -11.7, "mean": -9.38}, "equal_relaxation_times": {"xx": -8.37, "xz": -0.002, "yy": -4.32, "zx": 3.09, "zz": -5.33, "mean": -6.01}}}, "largest_change_of_a_component_with_finer_meshes_and_sheets_in_r²SCAN": {"equal_mean_free_paths": {"1e-10_m3_C": 0.034, "percent_of_the_largest_component": 0.3}, "equal_relaxation_times": {"1e-10_m3_C": 0.019, "percent_of_the_largest_component": 0.2}}}, "copper_calculated_likewise": {"Hall_coefficient_at_295_K_1e-10_m3_C": {"with_the_phonons'_scattering": {"r²SCAN": -0.399, "PBEsol": -0.389, "RPBE": -0.477}, "equal_mean_free_paths": {"r²SCAN": -0.357, "PBEsol": -0.358, "LAK": -0.35, "HSE06": -0.375}, "equal_relaxation_times": {"r²SCAN": -0.452, "PBEsol": -0.453, "LAK": -0.444, "HSE06": -0.472}}, "transverse_magnetoresistance_at_100_T_nm_percent": {"r²SCAN": 0.027, "PBEsol": 0.027, "LAK": 0.027, "HSE06": 0.028}}, "structure_in_r²SCAN": {"conventional_cell": {"lengths_A": [16.0646, 4.9401, 5.4863], "angles_deg": [90.0, 91.79, 90.0]}, "primitive_vectors_A": [[8.0323, -2.4701, 0.0], [8.0323, 2.4701, 0.0], [-0.1717, 0.0, 5.4836]], "fractional_sites": [["Re", 0.9486, 0.4147, 0.3904], ["Re", 0.5853, 0.0514, 0.1096], ["Re", 0.0514, 0.5853, 0.6096], ["Re", 0.4147, 0.9486, 0.8904], ["Sb", 0.304, 0.696, 0.25], ["Sb", 0.696, 0.304, 0.75], ["O", 0.6579, 0.4808, 0.4254], ["O", 0.5192, 0.3421, 0.0746], ["O", 0.3421, 0.5192, 0.5746], ["O", 0.4808, 0.6579, 0.9254], ["O", 0.112, 0.1699, 0.1134], ["O", 0.8301, 0.888, 0.3866], ["O", 0.888, 0.8301, 0.8866], ["O", 0.1699, 0.112, 0.6134], ["O", 0.7384, 0.692, 0.6719], ["O", 0.308, 0.2616, 0.8281], ["O", 0.2616, 0.308, 0.3281], ["O", 0.692, 0.7384, 0.1719]]}, "notes_on_the_results": {"doubts": ["In HSE06 the program warned of a possible lower state, with a gap or unpaired spins, though true metals can get that warning too. None was searched for.", "In r²SCAN its ρλ differs 20-fold between directions, so a polycrystal's Hall coefficient can lie far from this mean.", "In r²SCAN, LAK and HSE06 it conducts so poorly in some direction that the Hall components with the current or the Hall voltage along it, and so their mean, may be numerically unsure."]}, "run_times": ["r²SCAN relaxation of the crystal, with a search for lower electronic states, in our DFT code (18 atoms): 1,141 s on 32 vCPUs (Intel Xeon).", "r²SCAN Fermi sheets at 295 K, with their orbits in a magnetic field, in our DFT code (18 atoms): 565 s on 16 vCPUs (Intel Xeon).", "r²SCAN Fermi sheets at 0 K, with their orbits in a magnetic field, in our DFT code, 2 runs (18 atoms): 224 to 364 s each on 16 vCPUs (Intel Xeon).", "PBEsol Fermi sheets at 295 K, with their orbits in a magnetic field, in our DFT code (18 atoms): 198 s on 16 vCPUs (Intel Xeon).", "LAK Fermi sheets at 295 K, with their orbits in a magnetic field, in our DFT code (18 atoms): 207 s on 16 vCPUs (Intel Xeon).", "HSE06 Fermi sheets at 295 K, with their orbits in a magnetic field, in our DFT code (18 atoms): 1,069 s on 16 vCPUs (Intel Xeon).", "r²SCAN with spin–orbit coupling Fermi sheets at 295 K, with their orbits in a magnetic field, in our DFT code, in which at least one calculation stopped for want of memory, 2 runs: 242 to 354 s each on 16 vCPUs (AMD EPYC, Intel Xeon).", "r²SCAN with spin–orbit coupling Fermi sheets at 295 K, with their orbits in a magnetic field, in our DFT code (18 atoms): 338 s on 32 vCPUs (Intel Xeon).", "r²SCAN Fermi sheets at 295 K, for the sum over their triangles, in our DFT code (18 atoms): 574 s on 16 vCPUs (Intel Xeon).", "PBEsol Fermi sheets at 295 K, for the sum over their triangles, in our DFT code (18 atoms): 196 s on 16 vCPUs (AMD EPYC).", "LAK Fermi sheets at 295 K, for the sum over their triangles, in our DFT code (18 atoms): 282 s on 16 vCPUs (AMD EPYC).", "HSE06 Fermi sheets at 295 K, for the sum over their triangles, in our DFT code (18 atoms): 1,600 s on 16 vCPUs (AMD EPYC).", "r²SCAN with spin–orbit coupling Fermi sheets at 295 K, for the sum over their triangles, in our DFT code, in which at least one calculation stopped for want of memory: 256 s on 16 vCPUs (AMD EPYC).", "r²SCAN with spin–orbit coupling Fermi sheets at 295 K, for the sum over their triangles, in our DFT code (18 atoms): 872 s on 32 vCPUs (AMD EPYC).", "r²SCAN Fermi sheets at 0 K, for the sum over their triangles, in our DFT code (18 atoms): 177 s on 16 vCPUs (AMD EPYC)."]}